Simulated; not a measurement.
{"title": "Co-reactant's ligand exchange, on α-cristobalite SiO₂(101) with 4.9 single silanols per nm²: first Cu(acac)₂ binds at O–H and loses acac as Hacac; and in this step H₂O replaces the grafted group's acac with OH, releasing Hacac", "sort": "co-reactant's ligand exchange", "process": "Steps of this sort occur in a co-reactant's half-cycle of atomic layer deposition. These molecules and this surface are one of many combinations that were calculated for comparison, and need not be a working process.", "equation": "O–Cu(acac)* + H₂O → O–Cu(OH)* + Hacac", "notation": "A star marks what is bound to the surface. The atoms before a grafted atom count the surface's hydrogens that its ligands have taken, and it may be bonded to more. acac is acetylacetonato.", "surface": "α-cristobalite SiO₂(101) with 4.9 single silanols per nm², carrying the product of O–H* + Cu(acac)₂ → O–Cu(acac)* + Hacac. Its Cu atom is bonded to one O of the face's own", "molecules": ["Cu(acac)₂, bis(acetylacetonato)copper", "H₂O, water", "Hacac, acetylacetone (enol)"], "series": [{"series": "on α-cristobalite SiO₂(101) with 4.9 single silanols per nm²: first M(acac)₂ binds at O–H and loses acac as Hacac; and in this step H₂O replaces the grafted group's acac with OH, releasing Hacac", "what_changes": "the central atom M", "here": "Cu"}, {"series": "on α-cristobalite SiO₂(101) with 4.9 single silanols per nm²: first CuL₂ binds at O–H and loses L as HL; and in this step H₂O replaces the grafted group's L with OH, releasing HL", "what_changes": "the ligand L", "here": "acac"}, {"series": "on α-cristobalite SiO₂(101) with 4.9 single silanols per nm²: first Cu(acac)₂ binds at O–H and loses acac as Hacac; and in this step HY replaces the grafted group's acac with Y, releasing Hacac", "what_changes": "the molecule HY", "here": "H₂O"}, {"series": "on α-cristobalite SiO₂(101) with 4.9 single silanols per nm²: first Cu(acac)₂ binds at O–H and loses acac as Hacac; and in this step H₂O replaces the grafted group's acac with OH, releasing Hacac, with or without a helper, whose own adsorption counts in energies from the gas", "what_changes": "the helping molecule", "here": "none"}], "method": {"slab": "The slab was cut from the bulk crystal, with two sheets of tetrahedra. Its lowest layers are held at the bulk's places, and their cut bonds are capped with H. Its top was annealed with the learned potential PET-MAD-S 1.6, and r²SCAN+rVV10 then chose among several forms. The cell has r²SCAN+rVV10's own lattice constants. For this record DFT relaxed all but the 40 held atoms of the slab's 126 (CuSi₃₂C₅H₂₂O₆₆), in a periodic cell of 12.86 by 12.86 Å at 99° (1.63 nm²) that is 25 Å high.", "dft": "Plane-wave PAW DFT in our DFT code, with a cutoff of 540 eV (around which the plane waves fade out), the Γ point alone, Gaussian smearing of 0.01 eV and a dipole correction. Each gas is one molecule in a box, at the same cutoff. Structures were converged on r²SCAN+rVV10's own forces, to 0.03 eV/Å unless a doubt says otherwise, by our optimiser, in which a learned potential only chooses the next point. Each energy is then a single point with a search for lower electronic states, magnetic ones included. The values in HSE06-D3(BJ), rev-vdW-DF2, RPBE and ωB97M-V are such single points on r²SCAN+rVV10's structures, and not those methods' own minima or saddles. RPBE has no dispersion term, so can put a state that dispersion binds, as it does a large adsorbed molecule, far too high.", "search": "Paths were searched with the potential PET-MAD (PET-MAD-S 1.6, learned from r²SCAN without spin), with D3(BJ) added. From 6 choices of reacting atoms it relaxed 219 poses with the bonds half made, tried to climb from 32 of them to saddles, and drove the bonds from 20 other starts, and found 22 paths, repeats included. The choices were of these sorts: at the grafted Cu, with the molecule's hydrogen going straight to the acac; at the grafted Cu, with the molecule's proton passed on by an OH bonded to one Si. A second learned potential made 180 further searches for saddles and relaxed 200 poses of the adsorbed gas. The path that is given began as the second potential's proposal. 3 of the lowest paths were then tried in DFT. The record gives one that runs downhill from the gas if there is one, and otherwise the lowest, preferring those without side reactions. Each saddle has a negative curvature in DFT, and was followed down on both sides. A lower path, or another reaction altogether, may exist. Any barrier between the gas and the path's start wasn't searched for in DFT.", "clusters": "A value “on a cluster” is the slab's in ωB97M-V, plus the named method's less ωB97M-V's on C5H14CuO5Si, which is cut from each structure around the reacting atoms, with H on its 4 cut bonds. A gas is its own cluster. Those runs are our DFT code's, all-electron and scalar-relativistic, with the functionals in x2c-TZVPPall with added diffuse functions, and with no counterpoise correction. CCSD(T) is on restricted Hartree–Fock orbitals, with a frozen core and frozen natural orbitals, in x2c-TZVPPall, and MP2 adds the step to x2c-QZVPPall with diffuse functions, without extrapolating. Whatever the cluster leaves out, such as most of a molecule's binding by dispersion, stays the hybrid's. As a test of the cut, the change from r²SCAN+rVV10 to ωB97M-V in the barrier differs by 0.02 eV between cluster and slab, or 2% of that value.", "zero_point_terms": "They are harmonic, from the vibrations of 12 atoms at and around the reacting bonds, with all the others held. Each is for r²SCAN+rVV10's own states, and needn't suit a method whose value is between others. None is given for a value whose free molecule isn't wholly among those atoms.", "warnings": "The optimiser's points go through the program's interface for dynamics, which can warn of a trajectory's energy whenever the search jumps to an unrelated structure. A real change of electronic state at a given structure shows against its single point, and is then listed as a doubt."}, "known_errors": ["This sort of step missed our check against measurements. Against 4 measured apparent activation energies, of silanes with silica's OH and of water with Al–CH₃, with zero-point terms added, r²SCAN+rVV10 was off by 0.27 eV on average (31% of their mean size), and too low in 2. On the same structures the error was 0.26 eV (30%) in HSE06-D3(BJ), 0.28 eV (33%) in rev-vdW-DF2, 0.48 eV (56%) in RPBE. Of 5 differences over 0.3 eV between those cases, r²SCAN+rVV10 had the right sign in 3, and was off by 0.45 eV (55%) on average. One reference was measured in supercritical CO₂, and one is our slope through two measured rates. No barrier of a metal precursor, or on a nitride, was checked. As a rough test of energies, one molecule's ligand exchanges in r²SCAN+rVV10 released this share of a whole cycle's measured heat, which includes the film's condensation: 72% for Al₂O₃.", "In 97 random steps of this kind, searched with one potential, a second search with twice the tries found a path more than 0.1 eV lower, or one with no barrier, in 16, where barriers averaged 0.9 eV. Three slower ones hadn't ended, and neither search can find a mechanism that wasn't among its routes.", "On our structures, mostly of non-metals, VASP's single points repeated 133 of r²SCAN+rVV10's barriers to 0.008 eV on average (1% of their mean size), and 159 reaction energies to 0.012 eV (1%). A finer k-mesh moved such values by under 0.01 eV on average (under 1%), and by 0.17 eV at most.", "Energies are electronic ones, extrapolated to no smearing, with no zero-point, thermal or entropy terms and no spin–orbit coupling. They hold for this slab and coverage, and the slab's size wasn't varied for this case."], "doubts": ["Some of these results are doubtful; see the notes after them."], "reacting_bonds": {"site_and_mechanism": "at the grafted Cu, with the molecule's proton passed on by an OH bonded to one Si", "bonds_to_form": ["Cu112–O127", "H128–O105", "H109–O115"], "bonds_to_break": ["O127–H128", "O105–H109"], "bonds_free_to_break_or_stay": ["Cu112–O115", "Cu112–O119"]}, "outcome": "One saddle was found on the path. The path's largest rise is from the adsorbed complex to the products apart.", "values": [{"quantity": "barrier", "definition": "The energy of the saddle less that of the adsorbed complex. The path itself starts 0.42 eV above the latter, and no barrier between those two was calculated.", "eV": {"r²SCAN+rVV10": 1.26, "CCSD(T) on a cluster": 1.27, "HSE06-D3(BJ)": 1.21, "rev-vdW-DF2": 1.07, "RPBE": 0.96, "ωB97M-V": 1.25}, "agreement": "The slab's 4 methods with dispersion span 0.19 eV, or 15% of r²SCAN+rVV10's value.", "zero_point_term_to_add_eV": {"r²SCAN+rVV10": -0.05}}, {"quantity": "saddle's energy from the gas", "definition": "The energy of the saddle less that of the reactants apart. It's negative where the saddle lies below the gas's level.", "eV": {"r²SCAN+rVV10": 0.28, "CCSD(T) on a cluster": 0.27, "HSE06-D3(BJ)": 0.31, "rev-vdW-DF2": 0.34, "RPBE": 0.71, "ωB97M-V": 0.3}, "agreement": "The slab's 4 methods with dispersion agree on the sign, and span 0.06 eV, or 21% of r²SCAN+rVV10's value. RPBE, without dispersion, has the same sign as r²SCAN+rVV10.", "zero_point_term_to_add_eV": {"r²SCAN+rVV10": 0.08}}, {"quantity": "reverse barrier", "definition": "The energy of the saddle less that of the path's end.", "eV": {"r²SCAN+rVV10": 0.09, "CCSD(T) on a cluster": 0.06, "HSE06-D3(BJ)": 0.08, "rev-vdW-DF2": 0.11, "RPBE": 0.1, "ωB97M-V": 0.07}, "agreement": "The slab's 4 methods with dispersion span 0.04 eV.", "zero_point_term_to_add_eV": {"r²SCAN+rVV10": -0.03}}, {"quantity": "largest rise", "definition": "Each method's own largest rise from one state to a later one, between the reactants and the products, among the states that it calculated. In r²SCAN+rVV10 it's from the adsorbed complex to the products apart.", "eV": {"r²SCAN+rVV10": 1.99, "CCSD(T) on a cluster": null, "HSE06-D3(BJ)": 1.89, "rev-vdW-DF2": 1.67, "RPBE": 0.96, "ωB97M-V": 2.0}, "agreement": "The slab's 4 methods with dispersion span 0.33 eV, or 17% of r²SCAN+rVV10's value."}, {"quantity": "adsorption energy", "definition": "The energy of the adsorbed complex less that of the reactants apart. It's negative where the gas binds, before it reacts. Only places near the reacting sites were searched.", "eV": {"r²SCAN+rVV10": -0.98, "CCSD(T) on a cluster": -1.0, "HSE06-D3(BJ)": -0.89, "rev-vdW-DF2": -0.73, "RPBE": -0.25, "ωB97M-V": -0.95}, "agreement": "The slab's 4 methods with dispersion agree on the sign, and span 0.25 eV, or 26% of r²SCAN+rVV10's value. RPBE, without dispersion, has the same sign as r²SCAN+rVV10.", "zero_point_term_to_add_eV": {"r²SCAN+rVV10": 0.13}}, {"quantity": "reaction energy", "definition": "The energy of the products apart less that of the reactants apart. It's negative where the step releases energy. The surface after was relaxed from this path's end, and may not be in its lowest form.", "eV": {"r²SCAN+rVV10": 1.01, "CCSD(T) on a cluster": null, "HSE06-D3(BJ)": 1.0, "rev-vdW-DF2": 0.95, "RPBE": 0.58, "ωB97M-V": 1.04}, "agreement": "The slab's 4 methods with dispersion agree on the sign, and span 0.09 eV, or 9% of r²SCAN+rVV10's value. RPBE, without dispersion, has the same sign as r²SCAN+rVV10."}, {"quantity": "reaction energy before anything leaves", "definition": "The energy of the path's end less that of the reactants apart.", "eV": {"r²SCAN+rVV10": 0.19, "CCSD(T) on a cluster": 0.21, "HSE06-D3(BJ)": 0.23, "rev-vdW-DF2": 0.23, "RPBE": 0.61, "ωB97M-V": 0.23}, "agreement": "The slab's 4 methods with dispersion agree on the sign, and span 0.04 eV, or 21% of r²SCAN+rVV10's value. RPBE, without dispersion, has the same sign as r²SCAN+rVV10.", "zero_point_term_to_add_eV": {"r²SCAN+rVV10": 0.11}}, {"quantity": "desorption energy of what leaves", "definition": "The energy of the products apart less that of the path's end. It includes the surface's relaxation afterwards, and no barrier to it was searched for.", "eV": {"r²SCAN+rVV10": 0.82, "CCSD(T) on a cluster": null, "HSE06-D3(BJ)": 0.77, "rev-vdW-DF2": 0.72, "RPBE": -0.03, "ωB97M-V": 0.81}, "agreement": "The slab's 4 methods with dispersion agree on the sign, and span 0.10 eV, or 12% of r²SCAN+rVV10's value."}], "notes": ["A separate search over sites and conformers found no product of this equation alone that lies more than 0.05 eV below this path's.", "No rate is given, since the barrier or the vibrations that were calculated don't support one.", "CCSD(T) on a cluster gave no energy for the surface after the step. Its largest single excitations are too strong for one reference to be trusted."], "states": {"about": "All of these are r²SCAN+rVV10's, unless a key names another method. An atom's number is its place in the cell, and a bonded neighbour is any atom within about 1.3 times the sum of the covalent radii, which at a saddle can be a mere contact. Energies count from the surface before the step, with any arriving gas far away. An imaginary wavenumber is from DFT's curvature along a direction that the optimiser's model gave, so its size is a lower limit. Stiff vibrations are the harmonic ones above 1300 cm⁻¹, of the atoms around the reacting bonds alone. Atoms' moments are Hirshfeld's. A slab's gap and edges are those of the whole thin slab at its k-points, surface states and underside included, so they aren't the material's own. Where a molecule has no bound empty level, its LUMO is a state of its box. The dipole is the whole cell's, and is positive where its positive end is on top.", "in_order": [{"state": "the surface before the step", "is": "a minimum", "lengths_Å": {"H109–O115": 1.71, "O105–H109": 0.98, "Cu112–O115": 1.89, "Cu112–O119": 1.84}, "stiff_vibrations_per_cm": [1391, 1529, 3409], "bonded_neighbours_Å": {"O105": "H109 0.98, Si82 1.62", "H109": "O105 0.98", "Cu112": "O98 1.79, O119 1.84, O115 1.89", "O115": "C114 1.28, Cu112 1.89", "O119": "C117 1.27, Cu112 1.84"}, "bader_charges_e": {"O105": -1.5, "H109": 0.65, "Cu112": 1.21, "O115": -1.19, "O119": -1.17}, "moments_muB": {"cell": 1.0, "Cu112": 0.65, "O115": 0.11}, "gap_eV": {"r²SCAN+rVV10": 1.72, "HSE06-D3(BJ)": 3.4}, "band_edges_from_the_vacuum_eV": {"r²SCAN+rVV10": {"highest_filled": -6.03, "lowest_empty": -4.31}, "HSE06-D3(BJ)": {"highest_filled": -6.73, "lowest_empty": -3.33}}, "dipole_e_Å": 0.61}, {"state": "the arriving gas", "is": "a molecule of H₂O", "lengths_Å": {"O127–H128": 0.96}, "stiff_vibrations_per_cm": [1642, 3811, 3913], "bonded_neighbours_Å": {"O127": "H128 0.96, H129 0.96", "H128": "O127 0.96"}, "bader_charges_e": {"O127": -1.13, "H128": 0.57}, "homo_lumo_gap_eV": {"r²SCAN+rVV10": 7.22, "HSE06-D3(BJ)": 7.97}}, {"state": "the adsorbed complex", "is": "a minimum off the path, the lowest that was found with the gas whole, which may lie at another site", "energy_eV": -0.98, "lengths_Å": {"O127–H128": 0.97, "O127–Cu112": 2.0, "H128–O69": 1.86}, "stiff_vibrations_per_cm": [1417, 1547, 1662, 3354, 3578, 3609], "bonded_neighbours_Å": {"O69": "Si64 1.62, Si74 1.65", "Cu112": "O98 1.87, O119 1.90, O115 1.95, O127 2.00", "O127": "H128 0.97, H129 0.98, Cu112 2.00", "H128": "O127 0.97"}, "bader_charges_e": {"O69": -1.68, "Cu112": 1.26, "O127": -1.18, "H128": 0.62, "sum over the atoms from the gas": 0.07}, "moments_muB": {"cell": 1.0, "Cu112": 0.68}, "gap_eV": {"r²SCAN+rVV10": 2.12, "HSE06-D3(BJ)": 4.35}, "dipole_e_Å": 0.47}, {"state": "the path's start", "is": "a minimum", "energy_eV": -0.56, "lengths_Å": {"Cu112–O127": 2.02, "H128–O105": 1.75, "H109–O115": 2.03, "O127–H128": 0.98, "O105–H109": 0.97, "Cu112–O115": 1.89, "Cu112–O119": 1.91}}, {"state": "the saddle", "is": "a saddle", "energy_eV": 0.28, "lengths_Å": {"Cu112–O127": 1.82, "H128–O105": 0.97, "H109–O115": 1.01, "O127–H128": 2.3, "O105–H109": 1.54, "Cu112–O115": 2.26, "Cu112–O119": 1.91}, "angles_deg": {"H128–O127–Cu112": 95, "O115–Cu112–O127": 100, "O119–Cu112–O127": 148, "O127–H128–O105": 140, "H109–O105–H128": 103, "O105–H109–O115": 157, "Cu112–O115–H109": 105}, "imaginary_wavenumber_per_cm": 84, "stiff_vibrations_per_cm": [1343, 1516, 1567, 2934, 3673, 3776], "bonded_neighbours_Å": {"O105": "H128 0.97, Si82 1.65", "H109": "O115 1.01", "Cu112": "O127 1.82, O98 1.87, O119 1.91", "O115": "H109 1.01, C114 1.33", "O119": "C117 1.26, Cu112 1.91", "O127": "H129 0.96, Cu112 1.82", "H128": "O105 0.97"}, "bader_charges_e": {"O105": -1.44, "H109": 0.67, "Cu112": 1.22, "O115": -1.23, "O119": -1.19, "O127": -1.17, "H128": 0.63}, "moments_muB": {"cell": 1.0, "Cu112": 0.67, "O127": 0.13}, "gap_eV": {"r²SCAN+rVV10": 1.77, "HSE06-D3(BJ)": 3.78}, "dipole_e_Å": 0.62}, {"state": "the path's end", "is": "a minimum", "energy_eV": 0.19, "lengths_Å": {"Cu112–O127": 1.81, "H128–O105": 0.98, "H109–O115": 1.01, "O127–H128": 3.09, "O105–H109": 1.56, "Cu112–O115": 2.35, "Cu112–O119": 1.9}, "stiff_vibrations_per_cm": [1361, 1546, 1583, 2934, 3431, 3770], "bonded_neighbours_Å": {"O105": "H128 0.98, Si82 1.65", "H109": "O115 1.01", "Cu112": "O127 1.81, O98 1.87, O119 1.90", "O115": "H109 1.01, C114 1.32", "O119": "C117 1.26, Cu112 1.90", "O127": "H129 0.96, Cu112 1.81", "H128": "O105 0.98"}, "bader_charges_e": {"O105": -1.46, "H109": 0.66, "Cu112": 1.21, "O115": -1.23, "O119": -1.19, "O127": -1.17, "H128": 0.64}, "moments_muB": {"cell": 1.0, "Cu112": 0.66, "O127": 0.14}, "gap_eV": {"r²SCAN+rVV10": 1.79, "HSE06-D3(BJ)": 3.8}, "dipole_e_Å": 0.6}, {"state": "the surface after the step", "is": "a minimum", "lengths_Å": {"Cu112–O127": 1.82, "H128–O105": 0.97, "O127–H128": 2.22}, "stiff_vibrations_per_cm": [3732, 3830], "bonded_neighbours_Å": {"O105": "H128 0.97, Si82 1.67, Cu112 2.01", "Cu112": "O98 1.78, O127 1.82, O105 2.01", "O127": "H129 0.96, Cu112 1.82", "H128": "O105 0.97"}, "bader_charges_e": {"O105": -1.39, "Cu112": 1.18, "O127": -1.17, "H128": 0.64}, "moments_muB": {"cell": 1.0, "Cu112": 0.68, "O98": 0.13}, "gap_eV": {"r²SCAN+rVV10": 1.46, "HSE06-D3(BJ)": 3.74}, "band_edges_from_the_vacuum_eV": {"r²SCAN+rVV10": {"highest_filled": -7.13, "lowest_empty": -5.67}, "HSE06-D3(BJ)": {"highest_filled": -8.36, "lowest_empty": -4.62}}, "dipole_e_Å": 0.1, "other_bonds_since_the_reactants": "O105–Cu112 formed"}, {"state": "the leaving gas", "is": "a molecule of C₅H₈O₂", "lengths_Å": {"H109–O115": 1.04}, "stiff_vibrations_per_cm": [1331, 1548, 1636, 2499], "bonded_neighbours_Å": {"H109": "O115 1.04", "O115": "H109 1.04, C114 1.31", "O119": "C117 1.25"}, "bader_charges_e": {"H109": 0.64, "O115": -1.2, "O119": -1.2}, "homo_lumo_gap_eV": {"r²SCAN+rVV10": 4.03, "HSE06-D3(BJ)": 4.89}}]}, "structures": {"about": "Positions in Å of the reacting groups and the atoms that hold them, with the vacuum along +z. The slab is periodic in its plane, so two bonded atoms may be printed a cell apart. The minima and saddles are r²SCAN+rVV10's.", "the path's start": "Si82 3.47 2.80 12.80; O98 3.23 -1.63 13.91; O105 3.16 2.31 14.33; H109 3.87 2.16 14.97; Cu112 3.64 -0.62 15.39; C113 5.20 2.12 18.14; C114 5.02 0.83 17.40; O115 4.13 0.84 16.49; C116 5.82 -0.28 17.72; C117 5.84 -1.46 16.98; C118 6.85 -2.52 17.29; O119 5.08 -1.72 15.98; H120 5.90 2.03 18.97; H121 5.57 2.88 17.44; H122 4.23 2.46 18.50; H123 6.52 -0.17 18.53; H124 7.31 -2.38 18.26; H125 7.63 -2.48 16.52; H126 6.39 -3.50 17.23; O127 1.80 0.18 15.16; H128 2.02 1.09 14.85; H129 1.56 -0.31 14.36", "the saddle": "Si82 3.34 2.90 12.72; O98 3.83 -1.51 13.91; O105 3.09 2.27 14.22; H109 3.95 1.61 15.32; Cu112 2.99 -0.91 15.47; C113 6.34 2.00 15.75; C114 5.53 0.85 16.22; O115 4.22 0.91 15.99; C116 6.04 -0.24 16.85; C117 5.36 -1.47 17.08; C118 6.12 -2.56 17.77; O119 4.19 -1.75 16.70; H120 7.39 1.87 15.99; H121 6.24 2.09 14.66; H122 5.97 2.93 16.18; H123 7.10 -0.23 17.08; H124 6.67 -2.18 18.63; H125 6.85 -2.97 17.07; H126 5.44 -3.36 18.07; O127 1.37 -0.14 15.16; H128 2.24 1.81 14.31; H129 0.73 -0.84 15.00", "the path's end": "Si82 3.34 2.91 12.73; O98 3.67 -1.48 13.92; O105 2.92 2.28 14.19; H109 3.50 1.38 15.32; Cu112 2.47 -1.26 15.33; C113 5.87 1.62 15.81; C114 4.98 0.50 16.22; O115 3.69 0.64 15.98; C116 5.45 -0.64 16.82; C117 4.72 -1.84 17.06; C118 5.43 -2.95 17.78; O119 3.55 -2.08 16.67; H120 6.91 1.43 16.07; H121 5.81 1.75 14.72; H122 5.54 2.55 16.26; H123 6.50 -0.66 17.07; H124 6.08 -2.57 18.57; H125 6.06 -3.47 17.06; H126 4.71 -3.66 18.18; O127 0.79 -0.64 15.08; H128 1.96 2.08 14.19; H129 0.15 -1.33 14.85"}, "notes_on_the_results": {"doubts": ["The path's start lies 0.42 eV above the adsorbed complex. No path up to it was converged, so a higher saddle may lie there. Or a much easier way may start from that complex.", "At the saddle none of the step's own bonds is clearly forming or breaking: each is either well beyond a bond's length or little changed by the unstable mode, in which H128 moves most. So it's either a very loose saddle or that of another motion on the way, such as a group's turning. Values that rest on it are this path's, and a better path may lie lower."]}, "run_times": ["search for the lowest product with the learned potential PET-MAD and D3(BJ), 2 runs (129 to 141 atoms): 610 to 915 s each on 16 vCPUs (AMD EPYC).", "first guesses at the step's saddles with the learned potential PET-MAD and D3(BJ), 2 runs (129 to 141 atoms): 388 to 982 s each on 16 vCPUs (AMD EPYC, Intel Xeon).", "relaxations with a learned potential, and not DFT, 3 runs (114 to 129 atoms): 20 to 58 s each on one shared H100.", "checks of the proposed structures with the learned potential PET-MAD and D3(BJ), 3 runs (129 to 141 atoms): 90 to 530 s each on 8 vCPUs (AMD EPYC, Intel Xeon).", "r²SCAN+rVV10 relaxation in our DFT code, with the learned potential PET-MAD choosing the steps, 18 runs (112 to 129 atoms): 32 to 940 s each on 16 vCPUs (AMD EPYC, Intel Xeon).", "r²SCAN+rVV10 single point in our DFT code, with a search for lower electronic states, 21 runs (112 to 129 atoms): 43 to 383 s each on 16 vCPUs (AMD EPYC, AMD EPYC 9755, Intel Xeon, Intel Xeon 6975P-C).", "r²SCAN+rVV10 relaxation of a molecule in our DFT code, with the learned potential PET-MAD choosing the steps, 2 runs (29 atoms): 71 to 670 s each on 16 vCPUs (AMD EPYC).", "r²SCAN+rVV10 single point of a molecule in our DFT code, with a search for lower electronic states (29 atoms): 47 s on 16 vCPUs (AMD EPYC).", "search for the step's paths with the learned potential PET-MAD and D3(BJ) (129 atoms): 6,622 s on 16 vCPUs (AMD EPYC).", "searches for saddles and their ends with a learned potential, and not DFT, 3 runs (129 atoms): 38 to 525 s each on one shared H100.", "turning groups about their bonds, with no energies: 3 s on 4 vCPUs (AMD EPYC).", "r²SCAN+rVV10 relaxation of a molecule in our DFT code, with the learned potential PET-MAD choosing the steps, 3 runs (3 to 15 atoms): 12 to 68 s each on 8 vCPUs (AMD EPYC, Intel Xeon).", "r²SCAN+rVV10 single point of a molecule in our DFT code, with a search for lower electronic states, 3 runs (3 to 15 atoms): 15 to 130 s each on 8 vCPUs (AMD EPYC, Intel Xeon).", "r²SCAN+rVV10 search for saddles and their ends in our DFT code, with the learned potential PET-MAD choosing the steps (129 atoms): 6,992 s on 16 vCPUs (AMD EPYC).", "rev-vdW-DF2 single point of a molecule in our DFT code, with a search for lower electronic states, 2 runs (3 to 15 atoms): 11 to 20 s each on 8 vCPUs (AMD EPYC).", "RPBE single point of a molecule in our DFT code, with a search for lower electronic states, 2 runs (3 to 15 atoms): 6 to 11 s each on 8 vCPUs (AMD EPYC).", "HSE06-D3(BJ) single point of a molecule in our DFT code, with a search for lower electronic states, 2 runs (3 to 15 atoms): 12 to 81 s each on 8 vCPUs (AMD EPYC, Intel Xeon).", "ωB97M-V single point of a molecule in our DFT code, with a search for lower electronic states, 2 runs (3 to 15 atoms): 34 to 77 s each on 8 vCPUs (AMD EPYC).", "rev-vdW-DF2 single point in our DFT code, with a search for lower electronic states (126 atoms): 149 s on 16 vCPUs (Intel Xeon).", "RPBE single point in our DFT code, with a search for lower electronic states (126 atoms): 57 s on 16 vCPUs (AMD EPYC).", "HSE06-D3(BJ) single point in our DFT code, with a search for lower electronic states (126 atoms): 19 s on one H100.", "ωB97M-V single point in our DFT code, with a search for lower electronic states (126 atoms): 38 s on one H100.", "rev-vdW-DF2 single points on 4 structures in our DFT code, with a search for lower electronic states (129 atoms): 372 s on 16 vCPUs (AMD EPYC).", "RPBE single points on 4 structures in our DFT code, with a search for lower electronic states (129 atoms): 560 s on 16 vCPUs (Intel Xeon).", "HSE06-D3(BJ) single points on 4 structures in our DFT code, with a search for lower electronic states (129 atoms): 63 s on one H100.", "ωB97M-V single points on 4 structures in our DFT code, with a search for lower electronic states (129 atoms): 160 s on one H100.", "r²SCAN+rVV10 force constants by finite differences in our DFT code, 5 runs (114 to 129 atoms): 1,134 to 2,486 s each on 16 vCPUs (AMD EPYC, Intel Xeon).", "r²SCAN+rVV10 force constants by finite differences in our DFT code, 2 runs (3 to 15 atoms): 35 to 300 s each on 8 vCPUs (AMD EPYC, AMD EPYC 9755).", "single points of a molecule or a capped cluster in HSE06-D3(BJ), ωB97M-V, r²SCAN+rVV10, in a triple-zeta basis, in our DFT code, 7 runs (3 to 26 atoms): 4 to 186 s each on 8 vCPUs (AMD EPYC, AMD EPYC 9755).", "CCSD(T) of a molecule or a capped cluster in a triple-zeta basis, with MP2 in a quadruple-zeta one, in our DFT code, 4 runs (23 to 26 atoms): 360 to 4,172 s each on 32 vCPUs (AMD EPYC, Intel Xeon).", "CCSD(T) of a molecule or a capped cluster in a triple-zeta basis, with MP2 in a quadruple-zeta one, in our DFT code (3 atoms): 4 s on 8 vCPUs (AMD EPYC).", "CCSD(T) of a molecule or a capped cluster in a triple-zeta basis, with MP2 in a quadruple-zeta one, in our DFT code, 2 runs (11 to 15 atoms): 52 to 141 s each on 16 vCPUs (AMD EPYC, Intel Xeon)."]}